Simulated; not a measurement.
{"formula": "ScCrTaO6", "space_group": "P4_2nm", "property": "band gap", "method": {"name": "HSE06, without phonons or spin–orbit coupling, but for the values that name the coupling", "program": "dft", "known_error": "In our tests on 44 magnetic insulators of 3d metals, HSE06 missed the measured gap, mostly an edge of absorption, by 0.7 eV on average, and was usually too wide."}, "notes": ["HSE06 can hold up moments and open a false gap in a compound that is really a metal, as many with one d electron or a mixed valence are.", "That is with the moments along c, and is only an estimate, since a magnet's band edges may be other states in the two methods.", "The remaining notes are on the crystal's structure and ground state.", "r²SCAN+U can choose the wrong magnetic order, or give one to a crystal that really has none."], "structure": {"cell": {"a": 4.648, "c": 9.184}, "sites": [["Sc", "2a", 0, 0, 0], ["Cr", "2a", 0, 0, 0.3294], ["Ta", "2a", 0, 0, 0.662], ["O", "4c", 0.1865, 0.1865, 0.4927], ["O", "4c", 0.2002, 0.2002, 0.1752], ["O", "4c", 0.2104, 0.2104, 0.8201]], "relaxed_in": "r²SCAN+U (U = 1 eV on Cr)", "starting_structure": "a calculated one from the Alexandria database"}, "values": {"band_gap_eV": 1.72, "gap_type": "direct", "valence_top_at": "Γ", "conduction_bottom_at": "Γ", "least_direct_gap_eV": 1.72, "band_gap_with_spin_orbit_eV": 1.72, "sizes_of_the_largest_moments_within_atomic_spheres_μB": {"Cr": 1.74}}, "ground_state": {"method": "r²SCAN+U", "program": "dft", "energy_above_hull_meV_per_atom": 84, "band_gap_eV": 0.48, "band_gap_with_spin_orbit_eV": 0.48, "magnetic_order": "ferromagnetic"}, "notes_on_the_results": {"notes": ["Both edges belong to the majority spin.", "Spin–orbit coupling doesn't change the gap in r²SCAN+U on this structure, and so is taken not to change HSE06's."]}, "run_times": {"this_property": ["HSE06 single point with band energies (18 atoms, 75 k-points, bands at 5 k-points, spin-polarised): 53 s on 16 vCPUs (AMD EPYC)."]}}